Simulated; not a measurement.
{"formula": "ScZn11Ge", "space_group": "C2/m", "property": "Bader charges", "method": {"name": "r²SCAN, with Bader's analysis of the density", "program": "our DFT code", "known_error": "In our tests on over 100 crystals, our DFT code's and VASP's mean charges of an element differed by 0.01 e in the median, and by about 0.3 e at most, in perchlorates, where our DFT code's match a calculation with all the electrons."}, "notes": ["Sites are numbered by element in the order of the structure's list, and are given only where an element's atoms differ by 0.05 e or more.", "A Bader charge is not an oxidation state: in a salt it's usually smaller, and in an alloy it also counts how the atoms share the space.", "Our own script averages the atoms' charges, and gives any maximum of the density on a bond between two like atoms of a non-metal or metalloid to those atoms.", "Electrons between the atoms, as in an electride, count as an atom's unless the density has a maximum there."], "structure": {"cell": {"a": 5.253, "b": 12.284, "c": 6.648, "beta": 113.32}, "sites": [["Sc", "2a", 0, 0, 0], ["Zn", "2d", 0, 0.5, 0.5], ["Zn", "4e", 0.25, 0.25, 0], ["Zn", "8j", 0.0962, 0.3916, 0.212], ["Zn", "8j", 0.1926, 0.1789, 0.3509], ["Ge", "2c", 0, 0, 0.5]], "relaxed_in": "r²SCAN", "starting_structure": "a calculated one from the Alexandria database"}, "values": {"mean_charges_e": {"Sc": 1.51, "Zn": -0.08, "Ge": -0.58}, "charges_of_unlike_sites_e": {"Zn1": -0.08, "Zn2": -0.12, "Zn3": -0.1, "Zn4": -0.05}, "mean_basin_volumes_Å3": {"Sc": 13.2, "Zn": 15.0, "Ge": 19.1}}, "ground_state": {"method": "r²SCAN", "program": "our DFT code", "energy_above_hull_meV_per_atom": 85, "magnetic_order": "none"}, "run_times": {"this_property": ["Our DFT code, r²SCAN single point with Bader charges (13 atoms, 450 k-points): 14 s on 16 vCPUs (AMD EPYC)."]}}